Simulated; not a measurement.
{"formula": "K6AuI5", "space_group": "C2/m", "property": "electric field gradients and quadrupole couplings", "method": {"name": "r²SCAN+rVV10", "program": "dft", "known_error": "These runs use's own PAW data, which differ from the ground state's."}, "notes": ["The gradients are for atoms at rest. Vzz is the tensor's principal value of largest size. A coupling is the size of eQVzz/h, for the isotope's tabulated quadrupole moment Q (Stone, IAEA, INDC(NDS)-0833, 2021). A site's number counts its element's sites in the structure's order.", "Spin–orbit coupling is left out, which can move the gradients at and beside Au and I. In our tests it moved some heavy elements' by next to nothing, and Bi's in Bi₂Se₃ by over half.", "The remaining notes are on the crystal's structure and ground state.", "In our tests on compounds of Rh, Ir, Pd, Pt or Au with oxygen or a halogen, the gap in r²SCAN+rVV10 was typically 30 to 50% narrower than HSE06's, which may itself be too wide.", "With spin–orbit coupling a gap in r²SCAN+rVV10 is usually too narrow, so it needn't be nearer the real one than the gap without."], "caution": "Some of these results are doubtful; see the notes after them.", "structure": {"cell": {"a": 8.502, "b": 14.726, "c": 8.502, "beta": 109.49}, "sites": [["K", "4i", 0.2426, 0, 0.7534], ["K", "8j", 0.244, 0.1625, 0.2449], ["Au", "2a", 0, 0, 0], ["I", "2d", 0, 0.5, 0.5], ["I", "4g", 0, 0.3337, 0], ["I", "4h", 0, 0.169, 0.5]], "relaxed_in": "r²SCAN+rVV10", "starting_structure": "a calculated one from the Alexandria database"}, "values": {"sites": {"K1": {"Vzz_1e21_V_per_m2": 0.37, "asymmetry": 0.19, "isotope": "39K", "quadrupole_coupling_size_MHz": 0.534, "highest_NQR_line_MHz": 0.269}, "K2": {"Vzz_1e21_V_per_m2": 0.36, "asymmetry": 0.12, "isotope": "39K", "quadrupole_coupling_size_MHz": 0.52, "highest_NQR_line_MHz": 0.261}, "Au": {"Vzz_1e21_V_per_m2": 0.127, "asymmetry": 0.97, "isotope": "197Au", "quadrupole_coupling_size_MHz": 1.68, "highest_NQR_line_MHz": 0.96}, "I1": {"Vzz_1e21_V_per_m2": -1.9, "asymmetry": 0.73, "isotope": "127I", "quadrupole_coupling_size_MHz": 31.5, "highest_NQR_line_MHz": 8.72}, "I2": {"Vzz_1e21_V_per_m2": -1.67, "asymmetry": 0.02, "isotope": "127I", "quadrupole_coupling_size_MHz": 27.8, "highest_NQR_line_MHz": 8.34}, "I3": {"Vzz_1e21_V_per_m2": -1.29, "asymmetry": 0.69, "isotope": "127I", "quadrupole_coupling_size_MHz": 21.4, "highest_NQR_line_MHz": 5.96}}}, "ground_state": {"method": "r²SCAN+rVV10", "program": "dft", "energy_above_hull_meV_per_atom": 27, "magnetic_order": "none"}, "notes_on_the_results": {"notes": ["By Löwdin's projections in the DFT code, Au's d orbitals hold 9.97 electrons, and dxy + dx²−y² − (dxz + dyz)/2 − dz² is 0.00, with z along the axis of Vzz. These counts move charge from anions to cations, so they compare only between sites with like neighbours, and to about 0.03 electron. A positive imbalance makes Vzz more positive, but uneven p orbitals, which aren't counted, often outweigh it.", "The gradient at Au is less sure than the known error says. Those of linear gold(I) were 11 to 38% too small, and those of square-planar gold(III) up to 1.9 mm/s off, most of all where the measured one is near zero.", "Where the asymmetry is near 1, Vzz's sign and axis say little."]}, "run_times": {"this_property": ["r²SCAN+rVV10 single point with electric field gradients (12 atoms, 100 k-points): 47 s on 4 vCPUs (Intel Xeon).", "r²SCAN+rVV10 single point (12 atoms, 100 k-points): 22 s on 16 vCPUs (AMD EPYC).", "Together these used 9.0 vCPU-minutes."]}}